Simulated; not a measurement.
{"formula": "Hf2CoCu3Al2", "space_group": "P3m1", "property": "magnetic ground state among collinear orders", "method": {"name": "r²SCAN", "program": "dft", "known_error": "On metals of V to Ni other than oxides and halides in our tests, it told rightly whether a magnet has a net moment or is an antiferromagnet in 82 of 96, made strong magnets' net moments 14% too large on average, and gave moments to 13 of 22 that have no magnetic order. Its competing phases and elements may have used any of our builds. Put on one zero, their energies agreed within 0.13 meV per atom in nine of ten, but about one magnetic run in fifty ended in another state."}, "notes": ["The moments are spins alone, and a site's is that within a sphere whose radius is about 0.4 of its atom's shortest bond.", "A label such as Hf1 counts that element's sites, in the structure's order.", "The values with spin–orbit coupling rest on a further run, with no atom moved and the spins started along c. All the others leave it out.", "r²SCAN puts the magnetic metals Cr, Fe and Co too low in energy beside many of their compounds, so one that has been made can seem unstable, most of all where that element is among its competing phases.", "Plain r²SCAN's moments in the antiferromagnetic metals that we tested were about right where the measured ones are large, but 1 to 2 μB too high where those are about 2 μB or less. Plain r²SCAN also gives moments, small or large, to many metals that have no magnetic order."], "caution": "Some of these results are doubtful; see the notes after them.", "structure": {"cell": {"a": 4.145, "c": 7.971}, "sites": [["Hf", "1a", 0, 0, 0], ["Hf", "1b", "1/3", "2/3", 0.4879], ["Co", "1a", 0, 0, 0.3306], ["Cu", "1a", 0, 0, 0.6579], ["Cu", "1b", "1/3", "2/3", 0.1561], ["Cu", "1b", "1/3", "2/3", 0.833], ["Al", "1c", "2/3", "1/3", 0.2552], ["Al", "1c", "2/3", "1/3", 0.7503]], "relaxed_in": "r²SCAN", "starting_structure": "a calculated one from the Open Quantum Materials Database"}, "values": {"magnetic_order": "antiferromagnetic", "kind_of_order_is_decided_in_this_method": true, "net_moment_μB_per_formula_unit": 0.0, "site_moments_μB": {"Hf1": [0.04, -0.04], "Hf2": [0.04, -0.04], "Co": [1.12, -1.12]}, "with_spin_orbit": {"sizes_of_spin_moments_μB": {"Co": 1.1}}, "without_it_on_the_same_k_points": {"sizes_of_spin_moments_μB": {"Co": 1.12}}, "list_of_orders": [{"order": "the ground state's order (spins opposed in 2/3 of the Co–Co pairs at 4.13 Å, 2/3 at 7.15 Å and all at 7.98 Å)", "energy_meV_per_magnetic_atom": -24}, {"order": "spins opposed in 2/3 of the Co–Co pairs at 4.13 Å, 1/3 at 7.15 Å and none at 7.98 Å (0.9 μB on Co)", "energy_meV_per_magnetic_atom": -21}, {"order": "spins opposed in 2/3 of the Co–Co pairs at 4.13 Å, 2/3 at 7.15 Å and none at 7.98 Å", "energy_meV_per_magnetic_atom": -21}, {"order": "no moments", "energy_meV_per_magnetic_atom": 0}]}, "ground_state": {"method": "r²SCAN", "program": "dft", "energy_above_hull_meV_per_atom": 47}, "notes_on_the_results": {"notes": ["By their coarse meshes of k-points, the list's energies can be several meV off.", "Spins are opposed in 2/3 of the Co–Co pairs at 4.14 Å. The spins form alternating (011) layers, 3.3 Å apart. Only some starts reach its moments, and DFT often gives such a metal moments that the real one lacks, so this one's may not be real.", "This is the lowest state found from eight collinear starts. The list's distances and energies, per Co, are from rougher runs with fewer k-points, on the structure relaxed from parallel spins. With the two compared states relaxed and with the full k-points, this state lies 41 meV per Co below the state without moments.", "In its magnetic order, a distortion shifts atoms by up to 0.01 Å, which is averaged out in the structure that is given."]}}